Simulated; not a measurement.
{"property": "core-level binding energies and their shifts (XPS)", "surface": "Ge(100)-(2×1), with one H on each dimer atom", "species": "O (oxygen atom), after a reaction on the surface. It has become OH (with H from the slab, bonded to the surface's Ge). Within the slab 1 Ge–H bond opened.", "structure_from": "r²SCAN+rVV10 in our DFT code relaxed it, after a search with a learned potential. That search was for the whole adsorbate and met this product on the way, so other products may lie lower, and the barrier to it wasn't calculated. In that functional it lies at -5.34 eV from the clean slab and the free adsorbate.", "series": ["Core levels of the products of the adsorption of single atoms on Ge(100)-(2×1), with one H on each dimer atom, changing the element", "Core levels of the products of the adsorption of O on H-ended (100) faces, changing the semiconductor", "Core levels of the products of the adsorption of O on H-ended Ge, changing the face", "Core levels of the products of the adsorption of O on Ge(100), changing how the surface is ended"], "slab": "The slab was cut from the bulk crystal, with 7 atomic layers and an H-capped back. The lowest 2 layers and their H are held. Here its cell has 56 Ge, 24 H and O in all, on 1.28 nm², which makes 0.78 of the added species per nm².", "definition": "A binding energy is the energy that takes one electron out of that atom's core shell, with the other electrons relaxed and the nuclei held, as in the main line of an X-ray photoelectron spectrum (XPS). It counts from the clean face's vacuum level, with the substrate's own lines held where they are on the clean face, as spectra are aligned in practice. A measured spectrum counts from the sample's Fermi level, and so lies several eV lower, so it's the distances between the lines here, the substrate's included, that compare with one. A shift is this line less the other, so that a positive one is a higher binding energy. Its initial-state part is the change in the depth of the shell's Kohn–Sham level without a hole, and its final-state part is the rest, which is negative where the hole is better screened. Satellites, multiplets and vibrations are left out.", "method": "Plane-wave PAW DFT in VASP 6.6.1, in r²SCAN, HSE06 and PBEsol, all on that one structure, with a cutoff of 450 eV, real-space projectors, Gaussian smearing of 0.05 eV, a shifted 2×2 mesh, and the Coulomb kernel cut off across the vacuum. The PAW files are Ge_d, H and O. Each energy is the difference of two self-consistent total energies, with and without the hole (ΔSCF). The hole is spherical and has no spin, and the rest of the core is frozen. The runs have no spin. The electron leaves the slab. Our own classical correction turns the thin slab, with a hole in every cell, into a thick solid with one hole. It treats the hole as a charge in a layered dielectric (after Komsa and Pasquarello, Phys. Rev. Lett. 110, 095505, 2013), whose permittivity is the slab's own answer to a field in r²SCAN. With a hole the bands' fillings are held, with few or no empty bands, so VASP's warnings of too few bands and of their order are expected. The energy is minimised until a step gains under 3 meV, or for at most 16 steps (twice, if those still gain over 30), in PBEsol from the ground state's orbitals, and then in each other functional from the last one's. That aims at the state which grows out of the ground state, though where the hole pulls an empty level down, electrons can drift into it. Ge's 3d shell is in the valence, so a hole in its 3p shell stands in for one in 3d. HSE06 took one point of that mesh, plus r²SCAN's change from there to the whole mesh. Charges are Bader's, from critic2, and count the hole's own. They're only a rough guide to a shift, since a hole makes its atom's basin swell, and the border between two atoms of one element moves easily. So a species' gain of Bader electrons overstates what the hole draws from the slab, most of all where its atom is bonded to the surface. A bond here is a distance within about 0.4 Å of the sum of two covalent radii.", "scale": "The calculation gives only differences, so each functional is made to match one measured line of each element, which no shift depends on: O 1s at 539.9 eV in H2O gas (as given by Ozaki et al., 2016); Ge 3d5/2 at 36.85 eV in GeH4 gas (our estimate from the unresolved doublet's 36.9 eV in Perry and Jolly, 1973, on a later calibration).", "known_errors": "Our lab check was on bare and ended faces of Si, Ge, diamond and SiC, small organic molecules on Si and Ge, and bare III–V faces. r²SCAN missed 31 measured shifts between two lines of one element in one sample by 0.12 eV on average, or 25% of their mean size (HSE06 by 0.12 eV and PBEsol by 0.14 eV), and by 0.6 at most, and had the right sign in 24 of the 25 of 0.2 eV or more. It missed 6 distances between lines of unlike elements by 0.17 eV on average, or 0.06% (HSE06 by 0.16 eV and PBEsol by 0.24 eV), and by 0.3 at most. In a change of those from one species or surface to another it missed by 0.23 eV, or 25% of the changes' mean size. That met our own marks. On the molecules by which we chose the PAW files, r²SCAN's shifts differed on average from those of all-electron PySCF, whose whole core relaxes, by 0.03 eV for O (2%; 8 molecules; 0.05 eV in the final-state part alone) and 0.04 eV for Ge (1%; 5 molecules; 0.10 eV in the final-state part alone). In tests on a few insulators and semiconductors, a line moved by 0.03 eV on average and 0.16 at most with the holes twice as far apart, at the same coverage (21 holes, in PBEsol); by 0.03 eV on average and 0.10 at most with a thicker slab (9 holes, in PBEsol); by 0.01 eV on average and 0.08 at most with a finer k-mesh (15 holes, in PBEsol); by 0.03 eV on average and 0.13 at most with a cutoff of 600 eV and exact projectors (9 holes, in r²SCAN). No shift of a surface species from a free molecule was checked against measurements, and such a one also has the error of the face's vacuum level. The lines are for this coverage, and include the field of the species in the other cells. In three PBEsol tests outside metals, a quarter of the coverage moved a line by 0.14 to 0.37 eV, or 14 to 27% of the species' change to the vacuum level. A line also depends on its structure: bonds 0.02 Å shorter moved one molecule's Hf 4f by 0.22 eV.", "substrate": {"about": "Its own lines are of a hole on one atom near the clean slab's middle, which is only 4 Å under its outermost atoms, moved by their initial-state shifts to the mean of that element's atoms there.", "binding_energy_eV": {"Ge 3d5/2": {"r²SCAN": 33.66, "HSE06": 33.71, "PBEsol": 33.7}}, "standard_deviation_of_those_atoms'_levels_in_r²SCAN_eV": {"Ge": 0.12}, "electronic_permittivity_in_the_slab's_middle_in_r²SCAN": 13.8, "change_of_the_vacuum_level_from_the_clean_face's_in_r²SCAN_eV": 0.02}, "lines": [{"line": "O 1s", "atom": "O1", "which_is": "O in OH, bonded to H, and to Ge of the surface", "atoms_like_it_with_itself": 1, "bond_lengths_ang": {"H": [0.96], "surface Ge": [1.8]}, "height_over_the_clean_face's_outermost_heavy_atom_ang": 1.6, "binding_energy_eV": {"r²SCAN": 535.95, "HSE06": 535.89, "PBEsol": 535.96}, "shifts": [{"from": "free H2O's O bonded to 2 H", "eV": {"r²SCAN": -3.95, "HSE06": -4.01, "PBEsol": -3.94}, "initial-state_part_in_r²SCAN_eV": -0.05, "final-state_part_in_r²SCAN_eV": -3.9}], "in_r²SCAN": {"bader_charge_without_and_with_the_hole_e": [-1.24, -0.76], "species'_gain_of_bader_electrons_with_the_hole": 0.33, "correction_for_the_hole's_images_already_included_eV": 2.44}}, {"line": "Ge 3d5/2", "atom": "Ge2", "which_is": "surface Ge bonded to 3 Ge, and to O of the species", "atoms_like_it_with_itself": 1, "bond_lengths_ang": {"Ge": [2.44, 2.46, 2.52], "species O": [1.8]}, "height_over_the_clean_face's_outermost_heavy_atom_ang": 0.0, "binding_energy_eV": {"r²SCAN": 34.17, "HSE06": 34.23, "PBEsol": 34.17}, "shifts": [{"from": "the substrate's own line", "eV": {"r²SCAN": 0.52, "HSE06": 0.53, "PBEsol": 0.47}, "initial-state_part_in_r²SCAN_eV": 0.23, "final-state_part_in_r²SCAN_eV": 0.29}], "in_r²SCAN": {"bader_charge_without_and_with_the_hole_e": [0.64, 0.4], "correction_for_the_hole's_images_already_included_eV": 2.17}}], "agreement_of_the_functionals": {"shifts_whose_sign_they_agree_on": 2, "shifts_whose_sign_they_disagree_on": 0, "their_mean_span": "0.07 eV, or 3% of the shifts' mean size"}, "clean_face's_top_atoms'_binding_energies_in_r²SCAN_eV": ["Ge bonded to H and 3 Ge, 0.0 Å deep: 33.81", "Ge bonded to 4 Ge, 1.3 Å deep: 33.65"], "structure": {"about": "In Å, with z along the outward normal. The atoms with lines are numbered, and the rest of the species and the slab's nearest atoms follow.", "cell_ang": [[11.313, 0.0, 0.0], [0.0, 11.313, 0.0], [0.0, 0.0, 22.0]], "atoms": ["O1 0.00 0.00 0.00", "Ge2 0.58 -0.40 -1.66", "H 0.69 0.41 0.53", "Ge -1.30 -1.36 -2.89", "Ge 1.56 1.49 -2.89", "Ge 2.37 -2.17 -1.63", "H 2.73 -2.53 -0.18", "H 3.05 2.82 -0.19"]}, "run_times": ["the ground state of a slab in VASP, in PBEsol and then r²SCAN, with its answer to a field (81 atoms): 1,121 s on 16 vCPUs (Intel Xeon).", "the ground state of a slab in VASP, in PBEsol and then r²SCAN and then HSE06 (81 atoms): 2,053 s on 16 vCPUs (AMD EPYC).", "a core hole of a slab in VASP, in PBEsol and then r²SCAN, 2 runs (81 atoms): 444 to 546 s each on 16 vCPUs (AMD EPYC, Intel Xeon).", "a core hole of a slab in VASP, in PBEsol and then r²SCAN and then HSE06, 2 runs (81 atoms): 1,322 to 1,357 s each on 16 vCPUs (Intel Xeon)."]}